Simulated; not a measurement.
{"formula": "Mg2C3", "space_group": "Pnnm", "property": "Seebeck coefficient against doping and temperature", "of": {"carriers": "electrons"}, "method": {"name": "Boltzmann equation at a constant relaxation time, on HSE06's bands with spin–orbit coupling, as our own script fitted them to its levels and r²SCAN's", "program": "The DFT code and BoltzTraP2 26.3.1"}, "notes": ["BoltzTraP2 interpolated the bands from 463 k-points that symmetry leaves distinct, and misses further points near the edges by about 1 meV.", "Each mass is that of one parabolic band with as many electrons and the same conductivity or Seebeck coefficient.", "The values without an axis are for grains of all orientations side by side.", "While one sign of carrier conducts, the coefficient depends on how the relaxation time changes with energy, and not on its length. The second set of values has scattering in proportion to the density of states, which in doped crystals missed measurements by more, nearly always falling short, and sometimes had the wrong sign.", "The highest power factor is sought among the dopings of 10¹⁷ to 10²¹ per cm³ that give the coefficient the carriers' own sign, and leave the Fermi level within 0.5 eV of the gap.", "Doping only moves the Fermi level in the static crystal's bands, which is crude at 10²¹ per cm³. Phonon drag and polarons are left out, and whether the crystal can be so doped or so heated isn't calculated.", "The remaining notes are on the crystal's structure and ground state.", "The gap in r²SCAN is typically 20 to 30% too narrow, by our tests."], "caution": "Some of these results are doubtful; see the notes after them.", "values": {"net_doping_per_cm3": [1e+18, 1e+19, 1e+20, 1e+21], "seebeck_coefficient_microvolt_per_K": {"300 K": [-483, -287, -116, -28], "600 K": [-573, -376, -188, -56], "900 K": [-627, -429, -236, -84]}, "seebeck_coefficient_with_scattering_by_density_of_states_microvolt_per_K": {"300 K": [-434, -242, -83, -14], "600 K": [-524, -328, -145, -28], "900 K": [-575, -378, -188, -42]}, "seebeck_coefficient_by_axis_microvolt_per_K": {"a": {"300 K": [-481, -286, -114, -27], "600 K": [-571, -374, -186, -55], "900 K": [-625, -427, -235, -84]}, "b": {"300 K": [-481, -285, -115, -28], "600 K": [-571, -373, -186, -54], "900 K": [-623, -425, -233, -76]}, "c": {"300 K": [-488, -292, -119, -30], "600 K": [-579, -381, -193, -61], "900 K": [-633, -435, -243, -90]}}, "conductivity_over_relaxation_time_1e18_per_ohm_m_s": {"300 K": [0.054, 0.54, 5.4, 49], "600 K": [0.054, 0.54, 5.3, 49], "900 K": [0.053, 0.53, 5.2, 48]}, "conductivity_over_relaxation_time_by_axis_1e18_per_ohm_m_s": {"a": {"300 K": [0.077, 0.77, 7.6, 67], "600 K": [0.076, 0.76, 7.5, 66], "900 K": [0.074, 0.73, 7.3, 65]}, "b": {"300 K": [0.043, 0.43, 4.3, 37], "600 K": [0.042, 0.42, 4.2, 36], "900 K": [0.041, 0.41, 4.0, 35]}, "c": {"300 K": [0.042, 0.42, 4.3, 43], "600 K": [0.043, 0.43, 4.4, 43], "900 K": [0.044, 0.44, 4.4, 43]}}, "fermi_level_above_the_conduction_band_bottom_eV": {"300 K": [-0.08, -0.02, 0.08, 0.37], "600 K": [-0.21, -0.09, 0.05, 0.37], "900 K": [-0.37, -0.19, 0.01, 0.35]}, "conductivity_mass_in_electron_masses": {"300 K": [0.52, 0.52, 0.52, 0.57], "600 K": [0.52, 0.52, 0.53, 0.58], "900 K": [0.54, 0.54, 0.54, 0.59]}, "seebeck_mass_in_electron_masses": {"300 K": [0.92, 0.92, 0.93, 0.94], "600 K": [0.93, 0.93, 0.93, 0.95], "900 K": [0.94, 0.94, 0.94, 0.98]}, "highest_power_factor_over_relaxation_time_1e10_W_per_m_K2_s": {"300 K": 7.3, "600 K": 20, "900 K": 37}, "doping_at_that_power_factor_per_cm3": {"300 K": 9e+19, "600 K": 2e+20, "900 K": 4e+20}, "seebeck_coefficient_at_that_power_factor_microvolt_per_K": {"300 K": -125, "600 K": -134, "900 K": -135}, "gap_of_these_bands_eV": 2.42}, "structure": {"cell": {"a": 5.264, "b": 6.401, "c": 3.718}, "sites": [["Mg", "4g", 0.3917, 0.2089, 0], ["C", "2a", 0, 0, 0], ["C", "4g", 0.207, 0.8827, 0]], "relaxed_in": "r²SCAN", "starting_structure": "a calculated one from the Materials Project"}, "ground_state": {"method": "r²SCAN", "program": "dft", "energy_above_hull_meV_per_atom": 59, "magnetic_order": "none"}, "notes_on_the_results": {"notes": ["The bands are r²SCAN's, corrected by a fit to HSE06's own levels at 57 k-points. Near the edges the fit misses a point that is left out of it by about 1 meV, on average.", "The bands have a gap of 2.42 eV, against a gap of 1.98 eV in r²SCAN with spin–orbit coupling.", "Within 0.3 eV of their bottom, the conduction bands have minima at the zone-boundary point k = (0, 0, 0.5) (one valley, shared by 2 bands). Here k is in the reciprocal axes of the conventional cell. Valleys with a barrier of under 15 meV between them count as one."], "on_the_method": {"known_error": "In our only tests with gaps over 1 eV in r²SCAN, on three oxides and TiCoSb, whose gaps reach 2.2 eV, it fell short of all 14 measured coefficients, typically by a third."}}, "run_times": {"this_property": ["r²SCAN+SOC single point with band energies, 6 runs (10 atoms, 72 k-points): from 6 s (bands at 16 k-points) to 13 s (bands at 105 k-points) on 16 vCPUs (AMD EPYC), summing to 56 s.", "r²SCAN+SOC single point with band energies (10 atoms, 72 k-points, bands at 11 k-points): 8 s on 4 vCPUs (AMD EPYC).", "Gaussian-process model of a hybrid's correction to the bands, 3 runs: 1 to 2 s each on 4 vCPUs (AMD EPYC), summing to 5 s.", "HSE06+SOC single point with band energies, 2 runs (10 atoms, 54 k-points, light settings): 45 s (bands at 18 k-points) and 47 s (bands at 23 k-points) on 16 vCPUs (AMD EPYC).", "BoltzTraP2, band interpolation and Boltzmann transport (10 atoms, 8 bands, 463 irreducible k-points): 23 s on 4 vCPUs (AMD EPYC).", "BoltzTraP2, band interpolation and search for valleys (10 atoms, 8 bands, 463 irreducible k-points): 18 s on 4 vCPUs (AMD EPYC).", "Together these used 43 vCPU-minutes."]}}